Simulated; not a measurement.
{"formula": "GdCu", "space_group": "Pm-3m", "property": "surface energy and work function", "of": {"face": "(1 1 0)", "termination": "GdCu, with GdCu at 2.47 Å beneath it as cut"}, "method": {"name": "r²SCAN on a slab", "program": "dft", "known_error": "In our r²SCAN tests on four faces of Fe and Ni, work functions were 0.25 to 1.0 eV too low, and Fe's mean surface energy matched measurement; other magnets' are untested."}, "notes": ["The slab was started in the crystal's magnetic order, and no other was tried at the face.", "The surface stress is rough: in our test on one face of a metal, it went from 0.8 to 1.9 N/m with the mesh and the thickness.", "The moments are sizes, for each element's outermost atoms, however deep those lie. Each is within a sphere whose radius is about 0.4 of its atom's shortest bond, so a change in that bond at the face changes the value by that alone.", "The cut breaks 23.3 Gd–Cu (3.02 Å), 11.6 Cu–Cu (3.50 Å) and 11.6 Gd–Gd (3.50 Å) bonds per nm², for the two new faces together.", "The slab is bare and stoichiometric. A learned potential (PET-OMat, with Tb for Gd) chose its cut and starting positions, from which r²SCAN relaxed it. A reconstruction may have been missed, and no other thickness was tried.", "The remaining notes are on the crystal's structure and ground state.", "A real form can lie above another if it is made at high pressure or temperature. DFT can also misrank two forms, as r²SCAN puts rutile above anatase, and hcp Co above bcc.", "r²SCAN can choose the wrong magnetic order in a metal."], "caution": "The crystal's structure or ground state is in some doubt; see the notes after the results.", "structure": {"cell": {"a": 3.49}, "sites": [["Gd", "1a", 0, 0, 0], ["Cu", "1b", 0.5, 0.5, 0.5]], "relaxed_in": "r²SCAN", "starting_structure": "a measured one from the Crystallography Open Database", "slab": {"atoms": 12, "thickness_A": 14.8, "surface_cell": {"a": 3.48, "b": 4.94, "gamma": 90.0}}}, "values": {"surface_energy_J_per_m2": 1.09, "work_function_eV": 3.18, "tensile_surface_stress_averaged_over_directions_N_per_m": 1.4, "outer_atoms_move_out_from_slab_middle_A": {"Gd": 0.08, "Cu": -0.31}, "moment_within_spheres_of_topmost_atoms_μB": {"Gd": 7.23}, "their_moment_within_spheres_in_the_crystal_μB": {"Gd": 7.19}}, "ground_state": {"method": "r²SCAN", "program": "dft", "energy_above_hull_meV_per_atom": 22, "magnetic_order": "antiferromagnetic"}, "notes_on_the_results": {"notes": ["The remaining notes are on the crystal's structure and ground state.", "The crystal lies 22 meV per atom above another structure of this formula, one from our own calculations in space group Cmcm.", "In its magnetic order, a distortion strains the crystal by up to 0.3%, which is averaged out in the structure that is given."]}, "run_times": {"this_property": ["The learned potential PET-OMat, first guess at the structure, which DFT may not use (4 atoms): 11 s on 4 vCPUs (AMD EPYC).", "The learned potential PET-OMat, screening and relaxations of candidate slabs, 3 runs (at most 96 atoms): from 23 s (1 face) to 2.7 min (7 faces) on 16 vCPUs (AMD EPYC), summing to 4.0 min.", "r²SCAN relaxation in a fixed cell, 5 runs (spin-polarised, cell with vacuum): from 54 s (12 atoms, 64 k-points, 4 steps) to 4.0 min (24 atoms, 32 k-points, 5 steps) on 16 vCPUs, summing to 9.4 min.", "r²SCAN single point, 6 runs (spin-polarised): from 31 s (12 atoms, 176 k-points, cell with vacuum) to 7.2 min (24 atoms, 77 k-points, cell with vacuum) on 16 vCPUs, summing to 15 min.", "r²SCAN single point, 3 runs (4 atoms, spin-polarised): from 37 s (2,299 k-points) to 1.8 min (2,541 k-points) on 4 vCPUs (Intel Xeon), summing to 3.6 min.", "Together these used 7.8 vCPU-hours.", "These runs were for 5 cuts of its faces together."]}}